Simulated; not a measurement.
{"formula": "CaCu2P2", "space_group": "P4/nmm", "property": "relaxed structure and formation energy", "method": {"name": "r²SCAN", "program": "dft", "known_error": "On compounds other than oxides and halides in our tests, it missed measured formation enthalpies by 0.06 eV per atom and volumes by 1.6% on average. Its competing phases and elements may have used any of our builds. Put on one zero, their energies agreed within 0.13 meV per atom in nine of ten, but about one magnetic run in fifty ended in another state."}, "notes": ["A learned potential took the relaxation's first steps, and DFT finished it. No distortion of lower symmetry was looked for, except any that an order of spins or orbitals brings, so the crystal may be unstable against one.", "The hull is built from a list of measured and predicted phases of these elements, in the same method. Most of those were relaxed by a learned potential and then loosely by DFT, which in a few left the potential's cell as it was.", "In our tests the cohesive energies of 22 transition metals missed by 0.4 eV per atom on average, and a compound carries its elements' errors in proportion.", "The states at the Fermi level are averaged over about 0.1 eV.", "A label such as Cu1 counts that element's sites, in the structure's order.", "The formation energy is relative to fcc Ca, fcc Cu and black P (measured enthalpies usually start from red P or else from white P, which lies higher)."], "structure": {"origin_choice": 2, "cell": {"a": 4.012, "c": 9.761}, "sites": [["Ca", "2c", 0.25, 0.25, 0.246], ["Cu", "2a", 0.75, 0.25, 0], ["Cu", "2c", 0.25, 0.25, 0.6289], ["P", "2b", 0.75, 0.25, 0.5], ["P", "2c", 0.25, 0.25, 0.8644]], "relaxed_in": "r²SCAN", "before_relaxation": {"source": "a calculated one from the Alexandria database", "space_group": "P4/nmm", "origin_choice": 2, "cell": {"a": 4.047, "c": 9.785}, "sites": [["Ca", "2c", 0.25, 0.25, 0.2465], ["Cu", "2a", 0.75, 0.25, 0], ["Cu", "2c", 0.25, 0.25, 0.6288], ["P", "2b", 0.75, 0.25, 0.5], ["P", "2c", 0.25, 0.25, 0.865]]}}, "values": {"formation_energy_eV_per_atom": -0.628, "energy_above_hull_meV_per_atom": 44, "cohesive_energy_eV_per_atom": 3.96, "band_gap_eV": 0.0, "states_at_fermi_level_per_eV_per_atom": 0.31, "unenhanced_sommerfeld_coefficient_mJ_per_K2_per_mol_of_atoms": 0.73, "density_g_per_cm3": 4.84, "volume_Å3_per_atom": 15.71, "magnetic_order": "none", "dimensions_of_bonding": 3, "is_polar": false, "nearest_neighbours_Å": {"Cu–P": 2.3, "Ca–P": 3.03}, "neighbours": {"Ca": "8 P (4 at 3.03 and 4 at 3.19 Å) and 8 Cu (4 at 3.09 and 4 at 3.13 Å) [1 more P at 3.73 Å]", "Cu1": "4 P at 2.40 Å and 4 Cu at 2.84 Å [CuP₄ tetrahedron]", "Cu2": "5 P (1 at 2.30 and 4 at 2.37 Å) [distorted CuP₅ square pyramid]", "P1": "4 Cu at 2.37 Å, 4 P at 2.84 Å and 4 Ca at 3.19 Å", "P2": "5 Cu (1 at 2.30 and 4 at 2.40 Å) and 4 Ca at 3.03 Å"}, "lowest_mixture_of_other_formulas": [{"formula": "Ca2Cu3P4", "space_group": "Ibam", "share_of_atoms": 0.72, "formation_energy_eV_per_atom": -0.733, "structure_is_from": "OQMD"}, {"formula": "CaCu4P2", "space_group": "P4_2/mnm", "share_of_atoms": 0.28, "formation_energy_eV_per_atom": -0.514, "structure_is_from": "the Materials Project"}], "energy_above_that_mixture_meV_per_atom": 44}, "notes_on_the_results": {"notes": ["Through its 8 P, Ca shares faces with 4 Ca and 5 Cu, edges with 4 Ca and 4 Cu, and corners with 4 Ca and 12 Cu. Through its 4 P, Cu1 shares edges with 4 Ca and 4 Cu, and corners with 8 Ca and 8 Cu (Cu–P–Cu 113 to 123°). Through its 5 P, Cu2 shares faces with 5 Ca, edges with 4 Cu, and corners with 4 Ca and 8 Cu (Cu–P–Cu 116 to 123°).", "Another structure of this formula, one from the Materials Project in space group I4/mmm, lies 24 meV per atom below the crystal. That structure has a formation energy of −0.651 eV per atom and 15.5 Å³ per atom, and is listed with 5 atoms in its primitive cell. On its own mesh of k-points, that structure's gap is zero in r²SCAN. The Materials Project or the COD lists a sample in that space group.", "No lower state came from starting with parallel spins."]}, "run_times": {"relaxation_and_ground_state": ["The learned potential PET-MAD, first guess at the structure, which DFT may not use (10 atoms): 10 s on 4 vCPUs (AMD EPYC).", "r²SCAN single point, 5 runs (10 atoms): from 6 s (64 k-points, spin-polarised) to 19 s (196 k-points, spin-polarised, light settings) on 4 vCPUs, summing to 63 s.", "r²SCAN relaxation, 2 runs (10 atoms): 8 s (256 k-points, 6 steps) and 10 s (576 k-points, 5 steps) on 16 vCPUs (AMD EPYC).", "r²SCAN single point with band energies (10 atoms, 294 k-points, bands at 148 k-points): 6 s on 16 vCPUs (AMD EPYC).", "Together these used 11 vCPU-minutes."]}}